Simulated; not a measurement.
{"formula": "MgSnN2", "space_group": "I-42d", "property": "elastic stiffness", "method": {"name": "r²SCAN, from the stresses under strains of about 1% with the atoms relaxed, at 0 K", "program": "dft", "known_error": "In our tests of r²SCAN on semiconductors and insulators without moments, the bulk modulus was typically 6% from the measured one (167 crystals), and the shear modulus 4%, mostly too high (57)."}, "notes": ["The constants are the independent ones, in Voigt's notation, with x along a and y in the plane of a and b.", "The first three moduli are a polycrystal's, as Hill's means of Reuss's and Voigt's bounds, and they give the sound speeds and the Debye temperature. The hydrostatic bulk modulus is a single crystal's, in the limit of zero pressure. The minimum conductivity is Cahill's estimate of what vibrations alone would carry in the same solid fully disordered, at high temperature, and isn't the crystal's.", "An elastically stable crystal can still have unstable vibrations.", "The values leave out spin–orbit coupling.", "The remaining notes are on the crystal's structure and ground state.", "The gap in r²SCAN is typically 20 to 30% too narrow, by our tests."], "values": {"bulk_modulus_GPa": 134, "shear_modulus_GPa": 64.6, "young_modulus_GPa": 167, "poisson_ratio": 0.29, "elastically_stable": true, "elastic_constants_GPa": {"C11": 176, "C12": 106, "C13": 114, "C33": 183, "C44": 103, "C66": 95.3}, "density_g_per_cm3": 5.09, "hydrostatic_bulk_modulus_GPa": 133, "bulk_modulus_bounds_GPa": [133, 134], "shear_modulus_bounds_GPa": [55.5, 73.6], "universal_anisotropy_index": 1.6, "bulk_over_shear_modulus": 2.07, "young_moduli_along_x_y_z_GPa": [92.8, 92.8, 90.7], "linear_compressibilities_along_x_y_z_per_TPa": [2.71, 2.71, 2.08], "longitudinal_sound_speed_km_per_s": 6.57, "transverse_sound_speed_km_per_s": 3.56, "mean_sound_speed_km_per_s": 3.97, "debye_temperature_K": 492, "minimum_lattice_thermal_conductivity_W_per_m_K": 1.3}, "structure": {"cell": {"a": 4.83, "c": 9.564}, "sites": [["Mg", "4a", 0, 0, 0], ["Sn", "4b", 0, 0, 0.5], ["N", "8d", 0.254, 0.25, 0.125]], "relaxed_in": "r²SCAN", "starting_structure": "a calculated one from the Open Quantum Materials Database"}, "ground_state": {"method": "r²SCAN", "program": "dft", "energy_above_hull_meV_per_atom": 21, "magnetic_order": "none"}, "notes_on_the_results": {"notes": ["The remaining notes are on the crystal's structure and ground state.", "The crystal lies 21 meV per atom above another structure of this formula, one from the Materials Project in space group Pna2_1."]}, "run_times": {"this_property": ["r²SCAN relaxation in a fixed cell for the elastic constants, 4 runs (8 atoms, 144 k-points, 4 steps): 26 to 32 s each on 4 vCPUs (AMD EPYC), summing to 1.9 min."]}}